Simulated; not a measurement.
{"formula": "Cs2CoF6", "space_group": "Fm-3m", "property": "electric field gradients and quadrupole couplings", "method": {"name": "r²SCAN+U (U = 2.3 eV on Co)", "program": "dft", "known_error": "In our tests on 74 crystals, none a known magnet or with a U, 83 quadrupole couplings lay typically 10% from the measured ones, but small ones can be far off, and in four salts with nearly degenerate d orbitals Fe's Mössbauer splittings were mostly 1.6 to 3 times too large."}, "notes": ["The gradients are for atoms at rest. Vzz is the tensor's principal value of largest size. A coupling is the size of eQVzz/h, for the isotope's tabulated quadrupole moment Q (Stone, IAEA, INDC(NDS)-0833, 2021).", "The gradients are those of the magnetic state, whose order, uneven filling of the orbitals or slight distortion can give a site a gradient or an asymmetry that the structure's symmetry forbids. Where it makes a site's atoms differ, the largest is given. An NQR line leaves out the hyperfine field of that order, which would split it.", "The remaining notes are on the crystal's structure and ground state.", "In our tests on five chlorides and bromides, the gap in r²SCAN with a U was up to 1.5 eV too narrow. We have tested no fluoride, whose gap may be several eV too narrow.", "r²SCAN+U can choose the wrong magnetic order, or give one to a crystal that really has none."], "caution": "The crystal's structure or ground state is in some doubt; see the notes after the results.", "values": {"sites": {"Cs": {"Vzz_1e21_V_per_m2": 0.59, "asymmetry": 0.0, "isotope": "133Cs", "quadrupole_coupling_size_MHz": 0.049, "highest_NQR_line_MHz": 0.01}, "Co": {"Vzz_1e21_V_per_m2": 14.5, "asymmetry": 0.0, "isotope": "59Co", "quadrupole_coupling_size_MHz": 147, "highest_NQR_line_MHz": 31.6}, "F": {"Vzz_1e21_V_per_m2": 17.9, "asymmetry": 0.15, "Vzz_axis": "along ⟨100⟩ (towards a neighbouring Co)"}}}, "structure": {"cell": {"a": 8.906}, "sites": [["Cs", "8c", 0.25, 0.25, 0.25], ["Co", "4a", 0, 0, 0], ["F", "24e", 0.2012, 0, 0]], "relaxed_in": "r²SCAN+U (U = 2.3 eV on Co)", "starting_structure": "a measured one from the Crystallography Open Database"}, "ground_state": {"method": "r²SCAN+U", "program": "dft", "energy_above_hull_meV_per_atom": 0, "magnetic_order": "ferromagnetic", "kind_of_order_is_decided_in_this_method": false}, "notes_on_the_results": {"notes": ["By Löwdin's projections, F's p orbital along the axis of Vzz holds 1.68 electrons, and the two across it 1.93 each on average. These counts move charge from anions to cations, so they compare only between sites with like neighbours, and to about 0.03 electron. In our tests such counts followed large changes of a gradient, but not always those of about 10%.", "The remaining notes are on the crystal's structure and ground state.", "The magnetic order is undecided, since the lowest states are too close to rank with confidence.", "The gap depends on the order: in r²SCAN+U and on the same k-points, another state, with opposed spins and no net moment, has a gap that is 0.06 eV wider.", "The electrons with a U may settle in several states, and this is the lowest that a search found in this cell."]}, "run_times": {"this_property": ["r²SCAN+U single point with electric field gradients (9 atoms, 6×6×6 k-mesh, spin-polarised): 24 s on 4 vCPUs (AMD EPYC).", "r²SCAN+U single point (9 atoms, 6×6×6 k-mesh, spin-polarised): 35 s on 4 vCPUs (AMD EPYC).", "Together these used 3.9 vCPU-minutes."]}}